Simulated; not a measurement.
{"formula": "CaMg5Pd6", "space_group": "P2/m", "property": "relaxed structure and formation energy", "method": {"name": "r²SCAN", "program": "dft", "known_error": "On alloys and other crystals with few anions or none in our tests, it missed measured formation enthalpies by 0.05 eV per atom and volumes by 1.5% on average. Its competing phases and elements may have used any of our builds. Put on one zero, their energies agreed within 0.13 meV per atom in nine of ten, but about one magnetic run in fifty ended in another state."}, "notes": ["A learned potential took the relaxation's first steps, and DFT finished it. No distortion of lower symmetry was looked for, except any that an order of spins or orbitals brings, so the crystal may be unstable against one.", "The hull is built from a list of measured and predicted phases of these elements, in the same method. Most of those were relaxed by a learned potential and then loosely by DFT, which in a few left the potential's cell as it was.", "In our tests the cohesive energies of 22 transition metals missed by 0.4 eV per atom on average, and a compound carries its elements' errors in proportion.", "The states at the Fermi level are averaged over about 0.1 eV.", "A label such as Mg1 counts that element's sites, in the structure's order.", "The formation energy is relative to fcc Ca, hcp Mg and fcc Pd (ferromagnetic in r²SCAN, unlike the real metal; the moments lower that metal by about 10 meV per Pd atom).", "Our list of phases has no other structure of this formula, so none was compared."], "values": {"formation_energy_eV_per_atom": -0.675, "energy_above_hull_meV_per_atom": 35, "cohesive_energy_eV_per_atom": 3.61, "band_gap_eV": 0.0, "states_at_fermi_level_per_eV_per_atom": 0.33, "unenhanced_sommerfeld_coefficient_mJ_per_K2_per_mol_of_atoms": 0.79, "density_g_per_cm3": 6.66, "volume_Å3_per_atom": 16.64, "magnetic_order": "none", "dimensions_of_bonding": 3, "is_polar": false, "nearest_neighbours_Å": {"Mg–Pd": 2.71, "Ca–Pd": 2.85}, "neighbours": {"Ca": "8 Pd (4 at 2.85 and 4 at 2.88 Å) and 6 Mg (2 at 3.15, 2 at 3.27 and 2 at 3.32 Å)", "Mg1": "8 Pd (4 at 2.72 and 4 at 2.80 Å), 4 Mg (2 at 3.09 and 2 at 3.22 Å) and 2 Ca at 3.32 Å", "Mg2": "8 Pd at 2.74 to 2.91 Å, 2 Mg at 3.01 and 3.15 Å and 2 Ca at 3.15 and 3.27 Å", "Mg3": "8 Pd at 2.71 to 2.75 Å and 6 Mg at 3.09 to 3.32 Å", "Pd1": "6 Mg (4 at 2.72 and 2 at 2.91 Å), 2 Ca at 2.85 Å and 5 Pd (1 at 3.10, 2 at 3.14 and 2 at 3.27 Å)", "Pd2": "7 Mg at 2.71 to 2.84 Å, 1 Ca at 2.88 Å and 5 Pd at 3.03 to 3.27 Å"}, "lowest_mixture_of_other_formulas": [{"formula": "MgPd", "space_group": "Pm-3m", "share_of_atoms": 0.75, "formation_energy_eV_per_atom": -0.717, "structure_is_from": "the Materials Project"}, {"formula": "Ca2MgPd3", "space_group": "R-3m", "share_of_atoms": 0.25, "formation_energy_eV_per_atom": -0.687, "structure_is_from": "Alexandria"}], "energy_above_that_mixture_meV_per_atom": 35}, "structure": {"cell": {"a": 4.473, "b": 6.642, "c": 7.005, "beta": 106.39}, "sites": [["Ca", "1a", 0, 0, 0], ["Mg", "1b", 0, 0.5, 0], ["Mg", "2m", 0.3297, 0, 0.6575], ["Mg", "2n", 0.333, 0.5, 0.6684], ["Pd", "2j", 0.5, 0.2668, 0], ["Pd", "4o", 0.1724, 0.2607, 0.3422]], "relaxed_in": "r²SCAN", "before_relaxation": {"source": "a calculated one from the Alexandria database", "space_group": "P2/m", "cell": {"a": 4.521, "b": 6.671, "c": 7.113, "beta": 107.53}, "sites": [["Ca", "1a", 0, 0, 0], ["Mg", "1b", 0, 0.5, 0], ["Mg", "2m", 0.3303, 0, 0.6594], ["Mg", "2n", 0.3339, 0.5, 0.6683], ["Pd", "2j", 0.5, 0.2674, 0], ["Pd", "4o", 0.172, 0.2601, 0.3427]]}}, "notes_on_the_results": {"notes": ["No lower state came from starting with parallel spins."]}, "run_times": {"relaxation_and_ground_state": ["The learned potential PET-MAD, first guess at the structure, which DFT may not use (12 atoms): 10 s on 4 vCPUs (Intel Xeon).", "r²SCAN single point, 2 runs (12 atoms): 18 s (160 k-points, light settings) and 22 s (48 k-points, spin-polarised) on 4 vCPUs (Intel Xeon).", "r²SCAN single point, 3 runs (12 atoms): from 17 s to 22 s (both of those: 160 k-points, spin-polarised, light settings) on 16 vCPUs (Intel Xeon), summing to 61 s.", "r²SCAN relaxation, 2 runs (12 atoms): 14 s (440 k-points, 5 steps) and 60 s (200 k-points, 16 steps) on 16 vCPUs.", "r²SCAN single point with band energies (12 atoms, 216 k-points, bands at 320 k-points): 14 s on 16 vCPUs (Intel Xeon).", "Together these used 43 vCPU-minutes."]}}